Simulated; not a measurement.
{"formula": "Ir2(SO4)3", "space_group": "R-3", "property": "spin–orbit splittings at the band edges", "method": {"name": "r²SCAN with spin–orbit coupling", "program": "dft", "known_error": "In our tests on 11 semiconductors with no atom heavier than tellurium, r²SCAN's split-off energies were typically 5% under the measured ones (in Carrier and Wei, arXiv:cond-mat/0403409), while its gaps are usually too narrow, and its spin splittings have had only one test against measurement (Sakano et al., arXiv:1205.3005)."}, "notes": ["The bands, and so the gap, were made self-consistent with spin–orbit coupling, with no atom moved.", "The crystal has an inversion, which with time reversal keeps every level twofold, so no band's spins are split.", "Coordinates of k are in the reciprocal axes of the conventional cell.", "The remaining notes are on the crystal's structure and ground state.", "In our tests on compounds of Rh, Ir, Pd, Pt or Au with oxygen or a halogen, the gap in r²SCAN was typically 30 to 50% narrower than HSE06's, which may itself be too wide.", "With spin–orbit coupling a gap in r²SCAN is usually too narrow, so it needn't be nearer the real one than the gap without."], "values": {"r²SCAN_gap_without_the_coupling_eV": 2.44, "r²SCAN_gap_with_the_coupling_eV": 2.34, "valence_top_at": "zone-boundary point k = (0, 0, 1.5)", "conduction_bottom_at": "Γ", "valence_spin_splitting_meV": 0, "valence_spin_splitting_coefficient_α_eV_Å": 0, "conduction_spin_splitting_meV": 0, "conduction_spin_splitting_coefficient_α_eV_Å": 0}, "structure": {"cell": {"a": 8.169, "c": 22.211}, "sites": [["Ir", "6c", 0, 0, 0.1433], ["Ir", "6c", 0, 0, 0.3466], ["S", "18f", 0.0029, 0.2944, 0.7493], ["O", "18f", 0.0011, 0.2145, 0.8086], ["O", "18f", 0.0539, 0.2174, 0.0869], ["O", "18f", 0.097, 0.5281, 0.0671], ["O", "18f", 0.0939, 0.525, 0.3693]], "relaxed_in": "r²SCAN", "starting_structure": "a guess, made by putting other elements into another crystal's structure, and relaxing or resizing it with learned potentials"}, "ground_state": {"method": "r²SCAN", "program": "dft", "energy_above_hull_meV_per_atom": 0, "magnetic_order": "none"}, "notes_on_the_results": {"notes": ["Without the coupling, neither edge is a threefold level that lies clear of the other bands, so no split-off energy is given."]}, "run_times": {"this_property": ["r²SCAN+SOC single point with band energies (34 atoms, 25 k-points, with a search for the band edges over many further k-points): 27 s on 16 vCPUs (AMD EPYC)."]}}